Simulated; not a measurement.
{"formula": "C14H14MoO6", "space_group": "P-1", "property": "Bader charges", "method": {"name": "r²SCAN+rVV10, with Bader's analysis of the density", "program": "our DFT code", "known_error": "In our tests on over 100 crystals, our DFT code's and VASP's mean charges of an element differed by 0.01 e in the median, and by about 0.3 e at most, in perchlorates, where our DFT code's match a calculation with all the electrons."}, "notes": ["Sites are numbered by element in the order of the structure's list, and are given only where an element's atoms differ by 0.05 e or more.", "A Bader charge is not an oxidation state: in a salt it's usually smaller, and in an alloy it also counts how the atoms share the space.", "Our own script averages the atoms' charges, and gives any maximum of the density on a bond between two like atoms of a non-metal or metalloid to those atoms.", "The remaining notes are on the crystal's structure and ground state.", "In a crystal of molecules, the gap in r²SCAN+rVV10 was typically 35 to 45% narrower than by G₀W₀ in our tests."], "structure": {"cell": {"a": 7.227, "b": 9.645, "c": 10.385, "alpha": 84.69, "beta": 77.59, "gamma": 74.7}, "sites": [["Mo", "2i", 0.1742, 0.286, 0.2316], ["H", "2i", -0.0165, 0.0765, 0.3822], ["H", "2i", 0.0919, 0.8547, 0.8403], ["H", "2i", 0.0761, 0.3058, 0.7519], ["H", "2i", 0.1061, 0.1185, 0.7342], ["H", "2i", 0.1315, 0.7607, 0.2494], ["H", "2i", 0.2392, 0.0233, 0.4034], ["H", "2i", 0.2638, 0.556, 0.0818], ["H", "2i", 0.3065, 0.517, 0.336], ["H", "2i", 0.3473, 0.0049, 0.155], ["H", "2i", 0.3469, 0.7795, 0.3774], ["H", "2i", 0.4002, 0.8836, 0.8641], ["H", "2i", 0.44, 0.3087, 0.9609], ["H", "2i", 0.4452, 0.1468, 0.6513], ["H", "2i", 0.4181, 0.3254, 0.6996], ["C", "2i", 0.0092, 0.2156, 0.7799], ["C", "2i", 0.012, 0.3226, 0.4051], ["C", "2i", 0.0633, 0.5955, 0.8199], ["C", "2i", 0.0633, 0.1327, 0.1219], ["C", "2i", 0.1236, 0.1419, 0.9779], ["C", "2i", 0.1363, 0.0685, 0.3392], ["C", "2i", 0.1987, 0.0577, 0.2012], ["C", "2i", 0.3408, 0.459, 0.1273], ["C", "2i", 0.3624, 0.4392, 0.2601], ["C", "2i", 0.4361, 0.3281, 0.0622], ["C", "2i", 0.473, 0.2944, 0.2778], ["C", "2i", 0.4677, 0.7755, 0.6006], ["C", "2i", 0.4813, 0.7735, 0.8457], ["C", "2i", 0.4959, 0.2447, 0.6274], ["O", "2i", 0.0328, 0.8038, 0.0787], ["O", "2i", 0.0819, 0.6546, 0.4897], ["O", "2i", 0.2013, 0.5203, 0.8518], ["O", "2i", 0.2905, 0.1073, 0.9147], ["O", "2i", 0.3575, 0.8947, 0.5951], ["O", "2i", 0.4512, 0.3077, 0.5031]], "relaxed_in": "r²SCAN+rVV10", "starting_structure": "a measured one from the Crystallography Open Database"}, "values": {"mean_charges_e": {"Mo": 1.43, "H": 0.09, "C": 0.32, "O": -1.2}, "charges_of_unlike_sites_e": {"H1": 0.09, "H2": 0.09, "H3": 0.05, "H4": 0.08, "H5": 0.05, "H6": 0.1, "H7": 0.12, "H8": 0.14, "H9": 0.12, "H10": 0.05, "H11": 0.15, "H12": 0.12, "H13": 0.08, "H14": 0.06, "C1": 0.43, "C2": 0.84, "C3": 0.84, "C4": -0.16, "C5": 1.6, "C6": -0.2, "C7": -0.17, "C8": -0.14, "C9": -0.15, "C10": -0.14, "C11": -0.15, "C12": 1.65, "C13": -0.16, "C14": 0.42, "O1": -1.15, "O2": -1.23, "O3": -1.22, "O4": -1.25, "O5": -1.23, "O6": -1.14}, "mean_basin_volumes_Å3": {"Mo": 13.2, "H": 6.0, "C": 9.3, "O": 17.6}}, "ground_state": {"method": "r²SCAN+rVV10", "program": "our DFT code", "energy_above_hull_meV_per_atom": 267, "magnetic_order": "none"}, "notes_on_the_results": {"notes": ["The basins leave out 2% of the cell, where the density is under 0.001 electrons per bohr³.", "The remaining notes are on the crystal's structure and ground state.", "Its volume ends 5% smaller than in the measured structure from which it began. The calculation leaves out thermal and zero-point expansion."]}, "run_times": {"this_property": ["Our DFT code, r²SCAN+rVV10 single point with Bader charges (70 atoms, 60 k-points): 73 s on 16 vCPUs (Intel Xeon)."]}}